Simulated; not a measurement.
{"material": "Ho on Ga₂AsP(110)", "family": "semiconductors under one contact", "design": {"semiconductor": "Ga2AsP", "face": "(110)", "contact": "Ho"}, "name": "Ho on Ga₂AsP(110)", "semiconductor": "Ga2AsP", "semiconductor_face": "(110)", "contact": "Ho", "contact_structure": "hcp", "contact_space_group": "P6_3/mmc", "spin": "none, so any magnetic order is left out", "terminating_element": null, "segregated_element": null, "method": "Periodic cells of alternating semiconductor and contact, each with two interfaces and its own orientation of the contact, which takes the strain. The learned potential PET-MAD chose each cell's endings and arrangement. Our DFT code then relaxed all but the semiconductor's middle in r²SCAN (PAW, 480 eV). A barrier joins r²SCAN's Fermi level to the bulk's HSE06 band edges through the electrostatic potential in that middle, with spin–orbit coupling in the valence edge. It and the interface energy are means of the cell's two interfaces. The interface energy is against the bulk semiconductor and the strained contact, whose strain energy is the learned potential's, at the chemical potentials given, which are in the middle of any range that is left free, and against the pure element for any added atoms. That with no reservoir has each cell at the potentials that favour it least, of those that the two crystals allow with the difference between the two mixed elements held as given. A relaxation has settled once its forces are under 0.12 eV/Å and the next step promises under 0.03 eV, or once they are under 0.35 eV/Å and two steps have gained under 0.03 eV.", "check_against_measurements": {"summary": "The calculated electron barriers were compared with 84 published values, for cleanly laid metals and a few silicides on 16 semiconductors, and their difference between two semiconductors under one contact was 0.42 eV off (root mean square), or 0.38 eV without two partly finished cases. Diamond, SiC, GaN and ZnO were then set aside, as their barriers had been 0.6 to 1.2 eV off in separate checks of changing the contact, and on the other eleven it was 0.30 eV off, against 0.58 eV for predicting none, with barriers that were 0.16 eV too low on average, and nearly 0.4 eV on ZnS, ZnTe and CdTe. The difference between two contacts on one III–V crystal was worse than predicting none, and so was that between two nitrides or other such compounds on Si or Ge. On Ge, counting a later comparison, six of the seven contacts that were calculated under 0.35 eV measure 0.49 to 0.60. The ordered alloys, InAs, GaSb, AlSb, AlP, BP, BAs, BeTe, CdSe, the polar faces of CdS, compound contacts on any of these but Si and Ge, hole barriers, interface energies and the effect of changing the face are unchecked.", "properties": {"electron barrier": {"bar": "missed, with an error in a change of 0.42 eV, against a bar of 0.40 and 1.50 for predicting no change, once two partly finished cases are counted", "least_change_taken_as_resolved": "0.45 eV"}}, "failed": {"a barrier's change between two contacts on one III–V crystal": "an error in a change of 0.22 eV, against a bar of 0.40 and 0.17 for predicting no change", "a barrier's change between two nitrides or other such compounds on Si or Ge": "an error in a change of 0.36 eV, against a bar of 0.40 and 0.26 for predicting no change"}}, "known_limit": "Where our DFT code holds a lanthanide's 4f shell in the core, it uses pslibrary's PAW files with an added f projector. That projector was set by agreement with VASP, so a repeat in VASP isn't wholly independent.", "notes": ["arsenic's chemical potential is against its layers as r²SCAN relaxed them, which lie much further apart than in grey arsenic", "the 4f electrons of Ho are held in the core, as for a trivalent atom", "every interface is clean and at 0 K; the search lets the outer 3 to 4 Å of each crystal mix, which for a reactive metal can take up most or all of the contact, as that may be only 11 Å thick", "the search is short and can miss the lowest arrangement, and the barriers have no image lowering or band bending", "the k-mesh is shifted to leave out the zone's centre, so states at a band's very edge aren't sampled; a negative barrier means that the Fermi level lies in the band, and its size is rough", "VASP supplied the band edges' small steps from the k-mesh to the true extrema, and the spin–orbit shift", "the learned potential was given Y in place of Ho", "the two mixed elements' chemical potentials differ as the energies of formation of GaAs and GaP do, or as nearly as the contact allows", "Ga₂AsP is an ordered crystal, which stands for the alloy with equal parts"], "caution": "Some of these results are doubtful; see the notes after them.", "electron_barrier_eV": 1.03, "hole_barrier_eV": 0.78, "hse06_band_gap_eV": 1.81, "interface_energy_J_per_m2": -2.96, "interface_energy_with_no_reservoir_J_per_m2": -2.83, "values_are": "means over the cells", "cells_without_a_result": 0, "barrier_standard_error_eV": 0.14, "barrier_standard_error_is": "from the 0.14 eV by which such a contact's cells usually scatter", "chemical_potentials_against_the_elements_eV": {"Ga": -0.44, "As": -0.44, "P": -0.59, "Ho": 0.0}, "cells": [{"contact_face": "(0001)", "contact_strains_percent": [3.1, -6.0], "area_angstrom2": 109.3, "formula": "As35Ga66Ho51P35", "electron_barrier_eV": 1.03, "hole_barrier_eV": 0.78, "interface_energy_J_per_m2": -2.96, "depth_of_the_deepest_atom_whose_bonding_differs_from_the_bulks_angstrom": 3.8, "k_mesh": [4, 2, 1], "largest_force_eV_per_angstrom": 0.08, "relaxation_settled": true, "thickest_mixed_layer_angstrom": 6.9, "contact_atoms": 51, "contact_atoms_over_3.6_angstrom_from_the_semiconductors": 7, "structure_from_the_learned_potential": {"lattice_angstrom": [[-7.861, 5.561, 0.0], [-3.93, -11.122, 0.0], [3.547, 1.349, 40.432]], "species": ["Ho", "Ho", "Ho", "Ho", "Ho", "Ho", "Ho", "Ho", "Ho", "Ho", "Ga", "As", "As", "As", "As", "Ga", "Ga", "Ho", "Ho", "Ho", "Ho", "Ho", "Ho", "Ga", "Ho", "Ga", "P", "As", "P", "P", "Ga", "P", "Ho", "P", "Ga", "Ho", "Ho", "Ga", "Ho", "Ga", "Ga", "Ga", "Ga", "Ga", "As", "Ga", "As", "As", "As", "As", "Ga", "P", "Ga", "P", "Ga", "P", "Ga", "P", "Ga", "P", "As", "Ga", "As", "Ga", "As", "Ga", "As", "Ga", "As", "Ga", "Ga", "P", "Ga", "P", "Ga", "P", "Ga", "P", "Ga", "P", "As", "Ga", "As", "Ga", "As", "Ga", "As", "Ga", "As", "Ga", "Ga", "P", "Ga", "P", "Ga", "P", "Ga", "P", "Ga", "P", "As", "Ga", "As", "Ga", "As", "Ga", "As", "Ga", "As", "Ga", "Ga", "P", "Ga", "P", "Ga", "P", "Ga", "P", "Ga", "P", "As", "As", "As", "As", "As", "Ga", "Ga", "Ga", "Ga", "Ga", "Ga", "Ga", "Ga", "P", "P", "Ga", "P", "P", "Ga", "P", "Ga", "As", "Ho", "Ga", "As", "Ho", "As", "Ho", "Ho", "Ga", "As", "P", "As", "Ho", "Ho", "Ho", "Ho", "Ho", "Ho", "Ga", "Ga", "P", "P", "Ga", "Ho", "Ga", "P", "Ho", "Ho", "Ho", "Ho", "Ho", "Ho", "Ho", "Ho", "Ho", "P", "Ho", "Ho", "Ho", "Ho", "Ho", "Ho", "Ho", "Ho", "Ho", "Ho"], "cartesian_positions_angstrom": [[-3.037, -7.98, -17.35], [-10.135, -5.8, -16.983], [-8.201, -0.708, -16.645], [-1.722, 0.765, -16.733], [-6.217, -6.873, -16.759], [-7.422, -3.887, -16.664], [-3.486, -4.709, -16.51], [-4.926, -1.534, -16.198], [-4.982, 2.045, -16.268], [-8.531, 2.702, -16.006], [-9.717, -3.551, -14.919], [-2.557, -1.154, -14.747], [-6.448, 3.862, -14.642], [-5.528, -4.397, -14.516], [-6.487, -8.577, -14.504], [-6.582, 0.324, -14.414], [-9.118, 0.449, -14.074], [-4.066, -6.946, -13.646], [-0.382, 0.297, -13.521], [-7.998, -6.124, -13.57], [-7.304, -2.308, -13.204], [-3.167, -3.231, -12.994], [-4.054, 0.518, -12.935], [-9.999, -3.708, -12.458], [-7.216, 2.536, -12.288], [-9.985, -0.202, -11.664], [-10.168, -6.013, -11.556], [-5.06, -1.908, -11.424], [-6.094, -6.381, -11.36], [-1.864, 0.568, -11.092], [-9.039, -2.26, -10.712], [-1.497, -3.756, -10.443], [-4.084, -8.221, -10.312], [-5.19, 1.813, -10.131], [-6.906, -8.436, -10.144], [-7.112, -0.19, -10.182], [-8.132, -4.899, -10.02], [-3.792, -0.312, -9.936], [-4.321, -4.505, -9.931], [-11.551, -5.391, -9.634], [-6.127, -3.163, -8.01], [-1.912, -2.942, -7.997], [-9.851, -2.748, -8.024], [-5.758, 2.8, -7.827], [-3.952, -6.698, -7.952], [-5.956, -8.187, -7.789], [-3.985, -1.597, -7.898], [-7.841, 4.057, -7.898], [-7.907, -6.705, -7.826], [-7.838, -1.38, -7.809], [-7.91, -5.422, -5.8], [-5.841, 1.356, -5.937], [-7.821, 0.035, -5.871], [-9.882, -4.102, -5.962], [-3.942, -5.47, -5.839], [-1.956, 1.401, -5.96], [-3.886, -0.006, -5.931], [-5.909, -4.152, -5.836], [-3.921, -11.099, -5.931], [-1.935, -4.186, -5.935], [-7.861, -6.951, -3.931], [-5.896, 2.732, -3.931], [-7.861, -1.39, -3.931], [-9.826, -2.83, -3.931], [-3.93, -6.951, -3.931], [-5.896, -8.391, -3.931], [-3.93, -1.39, -3.931], [-5.896, -2.83, -3.931], [-7.861, 4.171, -3.931], [-1.965, -2.83, -3.931], [-7.861, -5.512, -1.965], [-5.896, 1.39, -1.965], [-7.861, 0.049, -1.965], [-9.826, -4.171, -1.965], [-3.93, -5.512, -1.965], [-1.965, 1.39, -1.965], [-3.93, 0.049, -1.965], [-5.896, -4.171, -1.965], [-3.93, -11.073, -1.965], [-1.965, -4.171, -1.965], [-7.861, -6.951, 0.0], [-5.896, 2.732, 0.0], [-7.861, -1.39, 0.0], [-9.826, -2.83, 0.0], [-3.93, -6.951, 0.0], [-5.896, -8.391, 0.0], [-3.93, -1.39, 0.0], [-5.896, -2.83, 0.0], [-7.861, 4.171, 0.0], [-1.965, -2.83, 0.0], [-7.861, -5.512, 1.965], [-5.896, 1.39, 1.965], [-7.861, 0.049, 1.965], [-9.826, -4.171, 1.965], [-3.93, -5.512, 1.965], [-1.965, 1.39, 1.965], [-3.93, 0.049, 1.965], [-5.896, -4.171, 1.965], [-3.93, -11.073, 1.965], [-1.965, -4.171, 1.965], [-7.861, -6.951, 3.931], [-5.896, 2.732, 3.931], [-7.861, -1.39, 3.931], [-9.826, -2.83, 3.931], [-3.93, -6.951, 3.931], [-5.896, -8.391, 3.931], [-3.93, -1.39, 3.931], [-5.896, -2.83, 3.931], [-7.861, 4.171, 3.931], [-1.965, -2.83, 3.931], [-7.858, -5.54, 5.906], [-5.906, 1.405, 5.909], [-7.851, 0.058, 5.882], [-9.821, -4.194, 5.887], [-3.934, -5.506, 5.886], [-1.974, 1.361, 5.88], [-3.953, 0.051, 5.896], [-5.903, -4.18, 5.869], [-3.94, -11.102, 5.938], [-1.966, -4.166, 5.889], [-7.869, -6.938, 7.902], [-3.951, -7.046, 7.803], [-7.814, -1.346, 7.867], [-7.875, 4.184, 7.987], [-3.953, -1.362, 7.897], [-5.87, -2.828, 7.797], [-5.893, 2.764, 7.869], [-9.767, -2.782, 7.779], [-2.01, -2.82, 7.839], [-5.967, -8.466, 7.85], [-7.898, 0.175, 9.788], [-3.909, -5.681, 9.755], [-7.976, -5.651, 10.069], [-5.904, -4.331, 9.638], [-2.051, -4.101, 9.835], [-4.006, 0.08, 9.878], [-9.756, -4.087, 9.727], [-5.898, 1.568, 9.96], [-7.714, 5.648, 10.033], [-1.979, 1.386, 9.881], [-6.21, -2.929, 11.447], [-7.835, -1.259, 11.803], [-6.918, -7.846, 11.588], [-9.563, -3.052, 11.836], [-3.988, -7.067, 12.059], [-3.704, -4.233, 12.382], [-4.135, -1.398, 12.032], [-4.038, -9.971, 12.94], [-6.182, 0.97, 12.696], [-2.911, 0.541, 13.193], [-10.391, -6.995, 13.519], [-6.258, -4.223, 13.41], [-8.939, 1.424, 13.166], [-9.576, -1.138, 14.134], [-1.218, -1.885, 11.602], [-8.64, -4.825, 14.488], [-5.339, -2.012, 14.935], [-5.263, -6.452, 14.706], [-4.089, 2.547, 14.87], [-7.257, 5.241, 15.762], [-5.851, -10.804, 15.624], [-3.613, -4.369, 15.708], [-6.079, 0.866, 15.734], [-11.265, -3.244, 15.743], [-8.544, 2.547, 15.614], [-8.262, -2.525, 16.378], [-7.506, -6.438, 16.553], [-3.982, 0.257, 17.694], [-2.858, -6.459, 17.533], [-6.174, -4.285, 17.599], [-5.723, 3.176, 17.725], [-0.768, -0.547, 18.352], [-5.775, -8.304, 17.786], [-3.208, -3.008, 18.123], [-9.655, -4.442, 18.049], [-7.161, -0.456, 17.908], [-8.312, 2.141, 18.642], [-9.292, 0.137, 20.5], [-4.981, -1.368, 20.657], [-1.683, -2.271, 21.162], [-8.0, -3.127, 20.515], [-4.664, -4.775, 20.749], [-10.749, -5.819, 21.383], [-7.544, -6.666, 20.577], [-3.733, -8.03, 20.786], [-6.229, 1.801, 20.776], [-2.539, 1.115, 21.018]]}, "structure_relaxed_in_r2scan": {"lattice_angstrom": [[-7.861, 5.561, 0.0], [-3.93, -11.122, 0.0], [3.634, 1.358, 40.095]], "species": ["Ho", "Ho", "Ho", "Ho", "Ho", "Ho", "Ho", "Ho", "Ho", "Ho", "Ga", "As", "As", "As", "As", "Ga", "Ga", "Ho", "Ho", "Ho", "Ho", "Ho", "Ho", "Ga", "Ho", "Ga", "P", "As", "P", "P", "Ga", "P", "Ho", "P", "Ga", "Ho", "Ho", "Ga", "Ho", "Ga", "Ga", "Ga", "Ga", "Ga", "As", "Ga", "As", "As", "As", "As", "Ga", "P", "Ga", "P", "Ga", "P", "Ga", "P", "Ga", "P", "As", "Ga", "As", "Ga", "As", "Ga", "As", "Ga", "As", "Ga", "Ga", "P", "Ga", "P", "Ga", "P", "Ga", "P", "Ga", "P", "As", "Ga", "As", "Ga", "As", "Ga", "As", "Ga", "As", "Ga", "Ga", "P", "Ga", "P", "Ga", "P", "Ga", "P", "Ga", "P", "As", "Ga", "As", "Ga", "As", "Ga", "As", "Ga", "As", "Ga", "Ga", "P", "Ga", "P", "Ga", "P", "Ga", "P", "Ga", "P", "As", "As", "As", "As", "As", "Ga", "Ga", "Ga", "Ga", "Ga", "Ga", "Ga", "Ga", "P", "P", "Ga", "P", "P", "Ga", "P", "Ga", "As", "Ho", "Ga", "As", "Ho", "As", "Ho", "Ho", "Ga", "As", "P", "As", "Ho", "Ho", "Ho", "Ho", "Ho", "Ho", "Ga", "Ga", "P", "P", "Ga", "Ho", "Ga", "P", "Ho", "Ho", "Ho", "Ho", "Ho", "Ho", "Ho", "Ho", "Ho", "P", "Ho", "Ho", "Ho", "Ho", "Ho", "Ho", "Ho", "Ho", "Ho", "Ho"], "cartesian_positions_angstrom": [[-3.128, -7.958, -17.238], [-10.107, -5.683, -16.777], [-8.345, -0.798, -16.442], [-1.683, 0.791, -16.646], [-6.277, -6.902, -16.61], [-7.332, -3.912, -16.629], [-3.56, -4.675, -16.439], [-5.008, -1.494, -16.156], [-4.966, 2.08, -16.178], [-8.504, 2.673, -15.926], [-9.664, -3.499, -14.863], [-2.589, -1.212, -14.746], [-6.47, 3.875, -14.54], [-5.556, -4.432, -14.384], [-6.486, -8.612, -14.385], [-6.589, 0.355, -14.346], [-9.081, 0.491, -13.921], [-4.013, -6.958, -13.615], [-0.397, 0.281, -13.456], [-7.988, -6.139, -13.503], [-7.318, -2.307, -13.19], [-3.177, -3.25, -12.944], [-4.044, 0.444, -12.903], [-10.032, -3.699, -12.432], [-7.211, 2.527, -12.203], [-9.999, -0.254, -11.612], [-10.15, -6.025, -11.506], [-5.067, -1.928, -11.43], [-6.118, -6.417, -11.328], [-1.908, 0.539, -11.075], [-8.992, -2.316, -10.657], [-1.522, -3.778, -10.414], [-4.088, -8.234, -10.36], [-5.199, 1.777, -10.085], [-6.913, -8.464, -10.167], [-7.135, -0.196, -10.19], [-8.092, -4.964, -10.002], [-3.829, -0.343, -9.916], [-4.324, -4.558, -9.936], [-11.58, -5.343, -9.571], [-6.112, -3.146, -8.023], [-1.899, -2.967, -8.008], [-9.856, -2.751, -8.036], [-5.768, 2.785, -7.824], [-3.946, -6.713, -7.965], [-5.925, -8.212, -7.814], [-3.972, -1.617, -7.88], [-7.843, 4.059, -7.888], [-7.899, -6.73, -7.818], [-7.834, -1.376, -7.811], [-7.902, -5.419, -5.806], [-5.844, 1.365, -5.915], [-7.822, 0.048, -5.877], [-9.869, -4.096, -5.958], [-3.935, -5.47, -5.846], [-1.954, 1.406, -5.954], [-3.887, -0.003, -5.937], [-5.903, -4.152, -5.846], [-3.915, -11.087, -5.934], [-1.935, -4.185, -5.925], [-7.861, -6.951, -3.931], [-5.896, 2.732, -3.931], [-7.861, -1.39, -3.931], [-9.826, -2.83, -3.931], [-3.93, -6.951, -3.931], [-5.896, -8.391, -3.931], [-3.93, -1.39, -3.931], [-5.896, -2.83, -3.931], [-7.861, 4.171, -3.931], [-1.965, -2.83, -3.931], [-7.861, -5.512, -1.965], [-5.896, 1.39, -1.965], [-7.861, 0.049, -1.965], [-9.826, -4.171, -1.965], [-3.93, -5.512, -1.965], [-1.965, 1.39, -1.965], [-3.93, 0.049, -1.965], [-5.896, -4.171, -1.965], [-3.93, -11.073, -1.965], [-1.965, -4.171, -1.965], [-7.861, -6.951, 0.0], [-5.896, 2.732, 0.0], [-7.861, -1.39, 0.0], [-9.826, -2.83, 0.0], [-3.93, -6.951, 0.0], [-5.896, -8.391, 0.0], [-3.93, -1.39, 0.0], [-5.896, -2.83, 0.0], [-7.861, 4.171, 0.0], [-1.965, -2.83, 0.0], [-7.861, -5.512, 1.965], [-5.896, 1.39, 1.965], [-7.861, 0.049, 1.965], [-9.826, -4.171, 1.965], [-3.93, -5.512, 1.965], [-1.965, 1.39, 1.965], [-3.93, 0.049, 1.965], [-5.896, -4.171, 1.965], [-3.93, -11.073, 1.965], [-1.965, -4.171, 1.965], [-7.861, -6.951, 3.931], [-5.896, 2.732, 3.931], [-7.861, -1.39, 3.931], [-9.826, -2.83, 3.931], [-3.93, -6.951, 3.931], [-5.896, -8.391, 3.931], [-3.93, -1.39, 3.931], [-5.896, -2.83, 3.931], [-7.861, 4.171, 3.931], [-1.965, -2.83, 3.931], [-7.869, -5.529, 5.907], [-5.909, 1.411, 5.916], [-7.855, 0.053, 5.903], [-9.826, -4.179, 5.889], [-3.936, -5.512, 5.907], [-1.971, 1.378, 5.882], [-3.948, 0.062, 5.902], [-5.904, -4.178, 5.873], [-3.938, -11.094, 5.939], [-1.97, -4.167, 5.898], [-7.873, -6.908, 7.898], [-3.945, -7.029, 7.844], [-7.839, -1.36, 7.894], [-7.886, 4.196, 7.978], [-3.96, -1.363, 7.895], [-5.883, -2.841, 7.823], [-5.893, 2.781, 7.876], [-9.789, -2.82, 7.832], [-2.007, -2.818, 7.854], [-5.976, -8.434, 7.853], [-7.89, 0.187, 9.801], [-3.891, -5.637, 9.795], [-7.961, -5.691, 10.113], [-5.912, -4.332, 9.669], [-2.028, -4.068, 9.876], [-3.995, 0.096, 9.872], [-9.772, -4.145, 9.777], [-5.9, 1.557, 9.952], [-7.801, 5.657, 10.033], [-2.002, 1.432, 9.867], [-6.173, -2.928, 11.484], [-7.824, -1.268, 11.813], [-6.823, -7.824, 11.664], [-9.552, -3.047, 11.848], [-3.964, -7.068, 12.079], [-3.684, -4.223, 12.474], [-4.14, -1.392, 12.052], [-4.019, -9.992, 12.904], [-6.157, 0.939, 12.655], [-2.913, 0.614, 13.22], [-10.384, -7.005, 13.426], [-6.231, -4.278, 13.425], [-8.902, 1.404, 13.156], [-9.564, -1.16, 14.132], [-1.261, -1.892, 11.633], [-8.631, -4.841, 14.414], [-5.386, -2.049, 14.94], [-5.267, -6.528, 14.724], [-4.222, 2.615, 14.84], [-7.233, 5.143, 15.672], [-5.785, -10.461, 15.614], [-3.557, -4.42, 15.628], [-6.097, 0.854, 15.714], [-11.246, -3.332, 15.732], [-8.468, 2.454, 15.611], [-8.245, -2.554, 16.334], [-7.534, -6.426, 16.475], [-3.948, 0.251, 17.601], [-2.899, -6.522, 17.489], [-6.134, -4.354, 17.555], [-5.717, 3.15, 17.762], [-0.738, -0.484, 18.237], [-5.815, -8.262, 17.777], [-3.145, -3.058, 18.03], [-9.532, -4.546, 17.959], [-7.222, -0.424, 17.855], [-8.285, 2.177, 18.56], [-9.366, 0.196, 20.408], [-4.92, -1.444, 20.479], [-1.542, -2.212, 20.979], [-7.978, -3.111, 20.369], [-4.662, -4.837, 20.616], [-10.703, -5.832, 21.208], [-7.547, -6.617, 20.533], [-3.702, -8.088, 20.655], [-6.203, 1.707, 20.658], [-2.598, 1.132, 20.872]]}}], "notes_on_the_results": {"notes": ["in its cell the two crystals have mixed, so the interface isn't abrupt: the barrier there is that of the mixed layer found, and not of the contact's own crystal and face, and the interface energy includes the heat of that reaction, as far as this thin cell and short search let it go", "the search could add or remove atoms at the chemical potentials given, as if from a reservoir, and the interface energy includes what that gained; had the two crystals been their only source, with pure elements left over or the alloy's proportions shifted, the same cells would give −2.83 J/m², or less if those elements reacted in turn"]}, "run_times": ["structure search with the learned potential PET-MAD, 2 runs (187 to 213 atoms): 674 to 966 s each on 16 vCPUs (AMD EPYC).", "r²SCAN relaxation in our DFT code (187 atoms): 434 s on 60 vCPUs (AMD EPYC).", "r²SCAN single point in our DFT code (187 atoms): 1,004 s on 60 vCPUs (Intel Xeon)."]}